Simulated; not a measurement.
{"formula": "NaBiGe2Cl8", "space_group": "P-1", "property": "relaxed structure and formation energy", "method": {"name": "r²SCAN+rVV10", "program": "dft"}, "notes": ["A learned potential took the relaxation's first steps, and DFT finished it. No distortion of lower symmetry was looked for, except any that an order of spins or orbitals brings, so the crystal may be unstable against one.", "The values with spin–orbit coupling rest on a further run, with no atom moved. All the others leave it out. In our tests on four compounds of Pb, formation energies lay 0.12 eV per atom below measured enthalpies on average without the coupling, and 0.03 below with it.", "The hull is built from a list of measured and predicted phases of these elements, in the same method. Most of those were relaxed by a learned potential and then loosely by DFT, which in a few left the potential's cell as it was.", "Without spin–orbit coupling, which lowers free atoms of Tl, Pb, Bi and Po, the cohesive energy is too high.", "A label such as Cl1 counts that element's sites, in the structure's order.", "Our list of phases has no other structure of this formula, so none was compared.", "Without spin–orbit coupling, the gap in r²SCAN+rVV10 of a compound of Pb, Bi or Po can be far wider than the real one, as it is in PbTe and Bi₂Te₃.", "With spin–orbit coupling a gap in r²SCAN+rVV10 is usually too narrow, so it needn't be nearer the real one than the gap without."], "values": {"formation_energy_eV_per_atom": -1.215, "energy_above_hull_meV_per_atom": 35, "cohesive_energy_eV_per_atom": 3.07, "band_gap_eV": 2.91, "gap_is_direct": false, "least_direct_gap_eV": 3.19, "density_g_per_cm3": 3.35, "volume_Å3_per_atom": 27.28, "magnetic_order": "none", "formation_energy_with_spin_orbit_eV_per_atom": -1.178, "band_gap_with_spin_orbit_eV": 2.12, "least_direct_gap_with_spin_orbit_eV": 2.37, "dimensions_of_bonding": 3, "is_polar": false, "nearest_neighbours_Å": {"Ge–Cl": 2.31, "Bi–Cl": 2.71, "Na–Cl": 2.75}, "neighbours": {"Na": "6 Cl (2 at 2.75, 2 at 2.79 and 2 at 2.82 Å) [NaCl₆ octahedron, angles 81 to 99°]", "Bi": "6 Cl (2 at 2.71, 2 at 2.73 and 2 at 2.74 Å) [BiCl₆ octahedron, angles 83 to 97°]", "Ge": "5 Cl at 2.31 to 3.01 Å [1 more Cl at 3.22 Å]", "Cl1 and Cl2": "1 Bi at 2.71 to 2.73 Å, 1 Ge at 2.66 to 2.74 Å and 1 Na at 2.75 to 2.79 Å", "Cl3": "1 Ge at 2.47 Å and 1 Bi at 2.74 Å (Ge–Cl–Bi 133°)", "Cl4": "2 Ge at 2.31 and 3.01 Å and 1 Na at 2.82 Å"}, "shortest_distances_of_other_pairs_Å": {"Ge–Ge": 3.99}, "lowest_mixture_of_other_formulas": [{"formula": "NaBiCl4", "space_group": "P-1", "share_of_atoms": 0.5, "formation_energy_eV_per_atom": -1.537, "structure_is_from": "our own calculations"}, {"formula": "GeCl4", "space_group": "P2_1/c", "share_of_atoms": 0.417, "formation_energy_eV_per_atom": -1.155, "structure_is_from": "the Materials Project"}, {"formula": "Ge", "share_of_atoms": 0.083}], "energy_above_that_mixture_meV_per_atom": 35}, "structure": {"cell": {"a": 6.021, "b": 6.591, "c": 8.251, "alpha": 89.21, "beta": 89.78, "gamma": 88.55}, "sites": [["Na", "1a", 0, 0, 0], ["Bi", "1b", 0, 0, 0.5], ["Ge", "2i", 0.4821, 0.4691, 0.2404], ["Cl", "2i", 0.2215, 0.8147, 0.2551], ["Cl", "2i", 0.2742, 0.8729, 0.7453], ["Cl", "2i", 0.2488, 0.3395, 0.4639], ["Cl", "2i", 0.2634, 0.3446, 0.0369]], "relaxed_in": "r²SCAN+rVV10", "before_relaxation": {"source": "a calculated one from the Alexandria database", "space_group": "P-1", "cell": {"a": 6.362, "b": 6.723, "c": 8.349, "alpha": 88.7, "beta": 89.31, "gamma": 87.42}, "sites": [["Na", "1a", 0, 0, 0], ["Bi", "1b", 0, 0, 0.5], ["Ge", "2i", 0.4684, 0.4663, 0.2421], ["Cl", "2i", 0.2102, 0.8082, 0.2576], ["Cl", "2i", 0.2533, 0.8529, 0.7425], ["Cl", "2i", 0.2564, 0.3205, 0.4662], ["Cl", "2i", 0.2825, 0.3383, 0.0318]]}}, "notes_on_the_results": {"notes": ["Through its 6 Cl, Na shares edges with 2 Bi, and corners with 8 Ge. Through its 6 Cl, Bi shares edges with 2 Na, and corners with 6 Ge. Through its 5 Cl, Ge shares an edge with 1 Ge, and corners with 4 Na and 3 Bi.", "The formation energy is relative to bcc Na, rhombohedral Bi, diamond Ge and Cl₂ molecules.", "No moments survive from a start with parallel spins.", "The band gap is indirect, from the zone-boundary point k = (0, 0, 0.5) to the zone-boundary point k = (0, 0.5, 0). The least direct gap lies at a point near k = (0.02, 0.14, 0.44). Here k is in the reciprocal axes of the conventional cell."], "on_the_method": {"known_error": "On compounds with a large volume per atom in our tests, it missed measured formation enthalpies by 0.06 eV per atom and volumes by 1.7% on average. Its competing phases and elements may have used any of our builds. Put on one zero, their energies agreed within 0.13 meV per atom in nine of ten, but about one magnetic run in fifty ended in another state."}}, "run_times": {"relaxation_and_ground_state": ["The learned potential PET-MAD, first guess at the structure, which DFT may not use (12 atoms): 12 s on 4 vCPUs (AMD EPYC).", "r²SCAN+rVV10 single point (12 atoms, 36 k-points, spin-polarised): 4 s on 16 vCPUs (AMD EPYC).", "r²SCAN+rVV10 single point (12 atoms, 24 k-points): 13 s on 4 vCPUs (Intel Xeon).", "r²SCAN+rVV10 relaxation, 2 runs (12 atoms): 13 s (108 k-points, 2 steps) and 23 s (36 k-points, 10 steps) on 16 vCPUs (Intel Xeon).", "r²SCAN+rVV10 single point with band energies, 2 runs (12 atoms, 32 k-points): 10 s (bands at 38 k-points) and 22 s (bands at 112 k-points) on 16 vCPUs (Intel Xeon).", "r²SCAN+rVV10 single point with band energies, 2 runs (12 atoms, 32 k-points, bands at 15 k-points): 17 to 19 s each on 4 vCPUs (Intel Xeon).", "r²SCAN+rVV10+SOC single point with band energies, 2 runs (12 atoms, 24 k-points): 17 s (bands at 14 k-points) and 20 s (with a search for the band edges over many further k-points) on 16 vCPUs (Intel Xeon).", "Together these used 33 vCPU-minutes."]}}